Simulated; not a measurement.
{"formula": "Cs5Au4F", "space_group": "I4", "property": "relaxed structure and formation energy", "method": {"name": "r²SCAN", "program": "our DFT code", "known_error": "On alloys and other crystals with few anions or none in our tests, it missed measured formation enthalpies by 0.05 eV per atom and volumes by 1.5% on average. Its competing phases and elements may have used any of our builds. Put on one zero, their energies agreed within 0.13 meV per atom in nine of ten, but about one magnetic run in fifty ended in another state."}, "notes": ["A learned potential took the relaxation's first steps, and DFT finished it. No distortion of lower symmetry was looked for, except any that an order of spins or orbitals brings, so the crystal may be unstable against one.", "The values with spin–orbit coupling rest on a further run, with no atom moved. All the others leave it out. In our tests on six compounds, our DFT code and VASP differed by 0.01 eV per atom on average in the coupling's effect on the formation energy.", "The hull is built from a list of measured and predicted phases of these elements, in the same method. Most of those were relaxed by a learned potential and then loosely by DFT, which in a few left the potential's cell as it was.", "In our tests the cohesive energies of 22 transition metals missed by 0.4 eV per atom on average, and a compound carries its elements' errors in proportion.", "A label such as Cs1 counts that element's sites, in the structure's order.", "The formation energy is relative to bcc Cs, fcc Au and F₂ molecules.", "Our list of phases has no other structure of this formula, so none was compared.", "In an intermetallic compound, boride, carbide or silicide of a transition metal, the gap in r²SCAN can be too wide as well as too narrow."], "values": {"formation_energy_eV_per_atom": -0.785, "energy_above_hull_meV_per_atom": 79, "cohesive_energy_eV_per_atom": 2.58, "band_gap_eV": 2.58, "gap_is_direct": true, "least_direct_gap_eV": 2.58, "density_g_per_cm3": 5.65, "volume_Å3_per_atom": 43.21, "magnetic_order": "none", "formation_energy_with_spin_orbit_eV_per_atom": -0.735, "band_gap_with_spin_orbit_eV": 2.51, "least_direct_gap_with_spin_orbit_eV": 2.51, "dimensions_of_bonding": 3, "is_polar": true, "nearest_neighbours_Å": {"Cs–F": 2.89, "Cs–Au": 3.51}, "neighbours": {"Cs1": "1 F at 2.89 Å and 4 Au at 3.51 Å", "Cs2": "1 F at 3.07 Å and 5 Au at 3.54 to 3.71 Å", "Au": "6 Cs at 3.51 to 3.71 Å [octahedron, angles 74 to 100°]", "F": "5 Cs (1 at 2.89 and 4 at 3.07 Å) [FCs₅ square pyramid]"}, "lowest_mixture_of_other_formulas": [{"formula": "CsAu", "space_group": "Cmcm", "share_of_atoms": 0.8, "formation_energy_eV_per_atom": -0.366, "structure_is_from": "Alexandria"}, {"formula": "CsF", "space_group": "Fm-3m", "share_of_atoms": 0.2, "formation_energy_eV_per_atom": -2.856, "structure_is_from": "the Materials Project"}], "energy_above_that_mixture_meV_per_atom": 79}, "structure": {"cell": {"a": 10.978, "c": 7.171}, "sites": [["Cs", "2a", 0, 0, 0], ["Cs", "8c", 0.0909, 0.2629, 0.4468], ["Au", "8c", 0.0846, 0.3064, 0.9447], ["F", "2a", 0, 0, 0.4025]], "relaxed_in": "r²SCAN", "before_relaxation": {"source": "a calculated one from the Alexandria database", "space_group": "I4", "cell": {"a": 11.23, "c": 7.384}, "sites": [["Cs", "2a", 0, 0, 0], ["Cs", "8c", 0.0886, 0.2669, 0.4401], ["Au", "8c", 0.0909, 0.3011, 0.9369], ["F", "2a", 0, 0, 0.3898]]}}, "notes_on_the_results": {"notes": ["The CsAu in the mixture lies 6 meV per atom below a measured form, which is in space group Pm-3m (COD 1517937).", "The relaxed crystal is itself among the listed phases, one from Alexandria.", "No moments survive from a start with parallel spins.", "The band gap is direct, at the zone-boundary point k = (0.5, 0, 0.5). Here k is in the reciprocal axes of the conventional cell."]}, "run_times": {"relaxation_and_ground_state": ["The learned potential PET-MAD, first guess at the structure, which DFT may not use (10 atoms): 15 s on 4 vCPUs (AMD EPYC).", "Our DFT code, r²SCAN single point, 2 runs (10 atoms): 16 s (3×3×3 k-mesh) and 26 s (32 k-points, spin-polarised) on 4 vCPUs (Intel Xeon).", "Our DFT code, r²SCAN relaxation (10 atoms, 32 k-points, 5 steps): 22 s on 4 vCPUs (Intel Xeon).", "Our DFT code, r²SCAN relaxation (10 atoms, 96 k-points, 2 steps): 14 s on 16 vCPUs (Intel Xeon).", "Our DFT code, r²SCAN single point with band energies, 3 runs (10 atoms, 32 k-points): from 23 s (bands at 15 k-points) to 60 s (bands at 37 k-points) on 4 vCPUs (Intel Xeon), summing to 1.8 min.", "Our DFT code, r²SCAN+SOC single point with band energies (10 atoms, 3×3×3 k-mesh, bands at 10 k-points): 13 s on 16 vCPUs (Intel Xeon).", "Together these used 20 vCPU-minutes."]}}